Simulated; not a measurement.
{"formula": "MgMn3TiO8", "space_group": "P1", "property": "band gap", "method": {"name": "HSE06, without phonons or spin–orbit coupling", "program": "dft", "known_error": "In our tests on 44 magnetic insulators of 3d metals, HSE06 missed the measured gap, mostly an edge of absorption, by 0.7 eV on average, and was usually too wide."}, "notes": ["Whether the gap is direct is judged in the zone of the magnetic cell, which is twice as large as the crystal's primitive cell and folds its bands.", "The remaining notes are on the crystal's structure and ground state.", "r²SCAN+U can choose the wrong magnetic order, or give one to a crystal that really has none."], "caution": "The crystal's structure or ground state is in some doubt; see the notes after the results.", "structure": {"cell": {"a": 5.758, "b": 5.851, "c": 5.871, "alpha": 118.32, "beta": 117.52, "gamma": 91.08}, "sites": [["Mg", "1a", 0, 0, 0], ["Mn", "1a", 0.1272, 0.3757, 0.7494], ["Mn", "1a", 0.6166, 0.3754, 0.7515], ["Mn", "1a", 0.6226, 0.8773, 0.2435], ["Ti", "1a", 0.625, 0.3986, 0.2566], ["O", "1a", 0.3826, 0.5861, 0.7538], ["O", "1a", 0.3992, 0.1807, 0.7976], ["O", "1a", 0.4117, 0.1517, 0.2959], ["O", "1a", 0.4161, 0.6332, 0.2538], ["O", "1a", 0.8235, 0.5971, 0.1832], ["O", "1a", 0.8411, 0.1279, 0.2484], ["O", "1a", 0.8594, 0.5894, 0.7159], ["O", "1a", 0.8688, 0.1557, 0.744]], "relaxed_in": "r²SCAN+U (U = 1.7 eV on Mn and 1.4 eV on Ti)", "starting_structure": "a calculated one from the Materials Project"}, "values": {"band_gap_eV": 2.25, "gap_type": "indirect", "least_direct_gap_eV": 2.47, "sizes_of_the_largest_moments_within_atomic_spheres_μB": {"Mn": 3.29}}, "ground_state": {"method": "r²SCAN+U", "program": "dft", "energy_above_hull_meV_per_atom": 94, "band_gap_eV": 1.05, "magnetic_order": "antiferromagnetic", "kind_of_order_is_decided_in_this_method": false}, "notes_on_the_results": {"notes": ["The remaining notes are on the crystal's structure and ground state.", "The magnetic order is undecided, since the lowest states are too close to rank with confidence.", "The gap depends on the order: in r²SCAN+U and on the same k-points, another state, with a net moment of 3.0 μB per formula unit, has a gap that is 0.25 eV narrower."]}, "run_times": {"this_property": ["HSE06 single point with band energies (26 atoms, 24 k-points, bands at 5 k-points, spin-polarised): 64 s on 16 vCPUs (AMD EPYC)."]}}